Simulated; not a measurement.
{"step": "Ru(dmbd)(CO)3* → Ru(dmbd)(CO)2* + CO*", "abbreviations": {"dmbd": "2,3-dimethylbutadiene, C6H10"}, "face": "Ru(10-11)", "about": "Part of a network of reactions for the thermal atomic layer deposition of Ru on itself. The slab was cut from the crystal at rev-vdW-DF2's lattice (a = 2.711, c = 4.276 Å), and is 6.5 Å thick, with its lowest 50% of atoms held. In rev-vdW-DF2 its surface energy is 10% above that of the lowest face that was tried, (0001). In rev-vdW-DF2's tests of this slab with Cl, CO and an adatom, a finer k-mesh than the energies' moved an energy of adsorption by up to 0.02 eV (1.0%), a wider cell (where the site was the same) by 0.008 eV (0.4%), and more held layers by 0.09 eV (4.8%), where the percentages are of those energies' mean size.", "method": "Plane-wave PAW DFT in our DFT code. rev-vdW-DF2 made the structures and vibrations, from starts that learned potentials proposed, and r²SCAN+rVV10, optB88-vdW and RPBE are single points on those structures. optB88-vdW is close kin to rev-vdW-DF2, so their agreement shows little, and RPBE has no dispersion, so it binds large fragments too weakly. A star marks what is adsorbed. Each fragment is alone in its cell on a clean face, where a film that grows is crowded and rough. Energies are electronic, with no zero-point energy unless they say so. The slab is Ru96, with its lowest 48 atoms held, in a cell of 1.59 nm² by 25 Å, with a dipole correction. Its k-mesh is 2×2 shifted for structures and 2×2 shifted for energies, which are extrapolated from a Gaussian smearing of 0.2 eV. Each energy had a search for lower electronic states. rev-vdW-DF2's also tested for a magnet, and the other methods have spin only where it found one. Wavenumbers are with the slab held still, so by the reduced mass the stretch of a bond to one of its atoms is too low, by up to about half where that atom is much the lighter. Reactants and products are each at their lowest found, and apart, from runs that aren't among those timed here. For a metal complex that any cycle doses, a whole silane, H2, O2, O3 and N2O, that is only among the forms in which it lands from the gas. Free molecules and solids were relaxed in rev-vdW-DF2 too, in cells and meshes of their own, and each method has one cutoff for them and the slab. Atoms count as bonded within 1.22 times the sum of their covalent radii plus 0.1 Å, and hollows of different stacking aren't told apart.", "search": "The learned potential PET-MAD began 18 scans and 40 guesses with the bonds half made, and refined the lowest, which it also tried at 24 other places. Another learned potential climbed from 32 copies of the lowest tops. DFT tried 4 of the lowest paths, and a lower one may exist. Moves between sites and conformers are taken to be faster than the step. One calculator jumped between all these structures, which is the likely cause of any warning on its trajectory's energy.", "known_errors": ["Against 15 barriers of small molecules on Ru, Rh, Ir and NiAl, derived from measurements (three are those of functionals that match molecular beams, one of them RPBE), the mean absolute error was 0.41 eV (46% of the mean size) in rev-vdW-DF2, 0.50 (55%) in r²SCAN+rVV10, 0.35 (39%) in optB88-vdW and 0.16 (18%) in RPBE. On average rev-vdW-DF2 put the 7 from the gas 0.56 eV (77%) too low, the 5 splittings on the surface 0.29 eV (31%) too low and the 3 recombinations 0.28 eV (22%) too high. In rev-vdW-DF2, 29 differences between them of over 0.2 eV (0.87 on average) were 58% off, and 86% had the right sign. So rev-vdW-DF2 missed our pass mark (0.2 eV and 25%, with differences under 50% off and 85% right in sign). RPBE met it. Trends between faces are barely tested. No measured case had a halogen, a precursor or a large ligand, or was on Mo or a silicide.", "In all 26 whole reactions that were checked against tabulated enthalpies (of metal halides, carbonyls and RuO₄), all four methods put the way from the gaseous precursor to the film too far uphill, by a mean 1.6 to 1.9 eV a molecule (47% to 57% of the mean size). Their spread doesn't show this error, and how it's shared among the steps is unknown.", "A random 162 steps were searched again on PET-MAD alone, about three times as hard and from another seed. In rev-vdW-DF2 its top was over 0.1 eV lower (about 14% of a typical barrier) in 24, and that much higher in 11. Only 10 of the lower ones were converged saddles that lead to the products, and those were at most 0.5 eV lower.", "As a test of the program alone, VASP made r²SCAN+rVV10 single points on the same structures for 1099 steps of smaller fragments without spin. Its barriers differed from our DFT code's by a mean 0.004 eV (0.6% of their mean size), and by at most 0.03."], "outcome": "The top is a saddle that was converged on DFT's forces, with a negative curvature along its mode. DFT relaxations from its two sides gave the structures before and after it. Those could stop at 0.05 eV/Å, so either may be a shelf and no true minimum.", "top_above_the_reactants_eV": {"rev-vdW-DF2": 0.03, "r²SCAN+rVV10": 0.03, "optB88-vdW": 0.01, "RPBE": -0.05, "range": "0.08 eV, of values near zero (0.02 eV without RPBE)"}, "top_above_the_free_molecule_eV": {"rev-vdW-DF2": -4.41, "r²SCAN+rVV10": -5.14, "optB88-vdW": -4.16, "RPBE": -1.53, "range": "3.61 eV, 95% of their mean size (0.98 eV without RPBE)", "signs": "agree"}, "reaction_energy_eV": {"rev-vdW-DF2": -0.62, "r²SCAN+rVV10": -0.6, "optB88-vdW": -0.59, "RPBE": -0.86, "range": "0.27 eV, 40% of their mean size (0.03 eV without RPBE)", "signs": "agree"}, "rates": {"about": "By transition-state theory, at kT/h over the highest in free energy of the top and the two sides, with no tunnelling, diffusion or count of equivalent paths. Where two fragments meet, a constant is per site, and is to be multiplied by both coverages. The adsorbate's atoms vibrate harmonically on a rigid slab, with imaginary modes and those under 50 cm⁻¹ raised to that, which understates the entropy of what is loosely bound.", "°C": [200, 300, 400], "forward": {"rev-vdW-DF2_zero_point_change_to_the_top_eV": -0.01, "rev-vdW-DF2_prefactor_over_the_top_at_300_°C_per_s": "4.7e+12", "log10_rate_constant_per_s": {"rev-vdW-DF2": [12.5, 12.6, 12.6], "r²SCAN+rVV10": [12.5, 12.5, 12.6], "optB88-vdW": [12.7, 12.7, 12.7], "RPBE": [13.0, 13.1, 13.1], "range": [0.5, 0.6, 0.5], "range_without_RPBE": [0.2, 0.2, 0.1]}}, "backward": {"rev-vdW-DF2_zero_point_change_to_the_top_eV": -0.03, "rev-vdW-DF2_prefactor_over_the_top_at_300_°C_per_s": "1.8e+12", "log10_rate_constant_per_s": {"rev-vdW-DF2": [5.7, 6.8, 7.6], "r²SCAN+rVV10": [5.9, 7.0, 7.8], "optB88-vdW": [6.2, 7.2, 7.9], "RPBE": [3.7, 5.2, 6.4], "range": [2.5, 2.0, 1.5], "range_without_RPBE": [0.5, 0.4, 0.3]}}, "from_the_gas": {"about": "Of an ideal gas that is trapped at every collision, and then either leaves or takes this step, on 15 sites a nm².", "collisions_per_site_and_s_at_10_Pa": [4900.0, 4500.0, 4100.0], "log10_chance_per_collision": {"rev-vdW-DF2": [0.0, 0.0, 0.0], "r²SCAN+rVV10": [0.0, 0.0, 0.0], "optB88-vdW": [0.0, 0.0, 0.0], "RPBE": [0.0, 0.0, 0.0], "range": [0.0, 0.0, 0.0], "range_without_RPBE": [0.0, 0.0, 0.0]}}}, "in_rev-vdW-DF2": {"apart": {"Ru(dmbd)(CO)3*": "Ru to 4 Ru; C to 2 Ru (×2); H to 1 Ru (×2); C to 1 Ru (×2); O to 2 Ru", "Ru(dmbd)(CO)2*": "Ru to 4 Ru; C to 3 Ru; O to 1 Ru; C to 2 Ru; O to 2 Ru", "CO*": "C to 4 Ru"}, "along_the_path": {"before": {"eV_against_the_top_on_the_structures_mesh": -0.03, "parting_Ru1–C18_Å": 2.09, "bonded": "Ru to 4 Ru; C to 1 Ru (×2); C to 2 Ru (×2); H to 1 Ru (×2); O to 2 Ru"}, "top": {"eV_against_the_top_on_the_structures_mesh": 0.0, "parting_Ru1–C18_Å": 2.38, "bonded": "Ru to 4 Ru; C to 1 Ru (×2); C to 2 Ru (×2); H to 1 Ru; O to 2 Ru"}, "after": {"eV_against_the_top_on_the_structures_mesh": -0.29, "parting_Ru1–C18_Å": 3.48, "bonded": "Ru to 4 Ru; C to 1 Ru; C to 2 Ru (×2); H to 1 Ru; C to 3 Ru; O to 2 Ru"}}, "at_the_top": {"bonds_to_the_slab_Å": {"Ru1–Ru(s)": [2.71, 2.71, 2.82, 2.85], "C10–Ru(s)": [2.34], "C11–Ru(s)": [2.19, 2.33], "H12–Ru(s)": [1.97], "C18–Ru(s)": [1.92], "C22–Ru(s)": [2.03, 2.06], "O23–Ru(s)": [2.22, 2.24]}, "own_bonds_Å": {"Ru1–C2": 2.17, "Ru1–C5": 2.24, "C2–C5": 1.43, "C5–C6": 1.51, "C5–C10": 1.46, "C10–C11": 1.47, "C11–H12": 1.15, "C10–C14": 1.51, "Ru1–C18": 2.38, "C18–O19": 1.19, "Ru1–C20": 1.87, "C20–O21": 1.16, "Ru1–C22": 2.04, "C22–O23": 1.31}, "bader_charge_e": -1.11, "bader_charges_e": {"Ru1": 0.57, "C2": -0.12, "C5": -0.07, "C6": 0.04, "C10": -0.07, "C11": -0.27, "C14": -0.01, "C18": 0.71, "O19": -1.12, "C20": 0.92, "O21": -1.12, "C22": 0.26, "O23": -1.04}, "work_function_eV": {"clean": 5.2, "with_it": 4.79}, "d_band_centre_of_the_bonded_atoms_when_clean_eV": -1.38, "largest_move_of_a_slab_atom_Å": 0.17, "wavenumbers_cm-1": "65i 54 64 68 85 103 114 134 136 153 184 212 245 247 261 291 303 317 375 385 391 400 413 416 425 443 451 456 477 491 509 565 584 692 707 776 868 917 930 967 980 997 1017 1064 1128 1154 1184 1262 1317 1322 1344 1369 1382 1432 1447 1460 1464 1763 1954 2395 2614 2849 2909 2923 3006 3016 3026 3044 3097", "structure_Å": "Ru1 0.00 0.00 1.91; C2 -1.51 0.84 3.23; H3 -2.38 1.15 2.64; H4 -1.76 0.21 4.08; C5 -0.36 1.69 3.34; C6 0.45 1.66 4.62; H7 1.53 1.73 4.46; H8 0.15 2.52 5.26; H9 0.24 0.74 5.18; C10 -0.15 2.80 2.41; C11 -1.26 3.38 1.65; H12 -1.23 4.53 1.69; H13 -2.28 3.07 1.97; C14 1.03 3.69 2.68; H15 1.07 4.57 1.97; H16 0.93 4.20 3.66; H17 1.99 3.16 2.69; C18 2.31 0.54 1.76; O19 2.99 0.71 2.72; C20 0.61 -1.18 3.23; O21 0.97 -1.95 4.02; C22 -1.30 -1.40 1.21; O23 -2.08 -2.40 1.55; Ru(s) 1.90 0.49 -0.11; Ru(s) 0.12 -1.60 -0.27; Ru(s) -0.17 2.22 0.14; Ru(s) -1.94 0.12 0.02; Ru(s) -1.02 4.70 -0.26; Ru(s) -1.60 -3.66 -0.24; Ru(s) -3.69 -1.96 0.09"}}, "notes": ["Whatever has over nine atoms other than H is in a wider cell than the rest. Each energy is taken against its own cell's clean slab.", "In RPBE the top lies below the reactants or the products, so the barrier is only the rise to the higher of those."], "doubts": ["Some of these results are doubtful; see the notes after them."], "notes_on_the_results": {"doubts": ["On PET-MAD the molecule broke as it landed in 15 of 112 tries, so it probably also has a faster way to split than this one."]}, "run_times": ["a search for a fragment's poses with the learned potential PET-MAD (119 atoms): 2,431 s on 16 vCPUs (AMD EPYC).", "a search for a step's saddles with the learned potential PET-MAD (119 atoms): 1,963 s on 16 vCPUs (Intel Xeon).", "rev-vdW-DF2 search for a saddle and its ends in our DFT code, with the learned potential PET-MAD choosing the steps, 2 runs (119 atoms): 1,803 to 3,076 s each on 16 vCPUs (AMD EPYC, Intel Xeon).", "rev-vdW-DF2 relaxation of a slab in our DFT code (96 atoms): 107 s on 16 vCPUs (Intel Xeon).", "rev-vdW-DF2 single point on a slab in our DFT code, with a search for lower electronic states, 3 runs (96 to 119 atoms): 45 to 1,901 s each on 16 vCPUs (AMD EPYC, Intel Xeon).", "r²SCAN+rVV10 single point on a slab in our DFT code, with a search for lower electronic states, 2 runs (96 to 119 atoms): 422 to 682 s each on 16 vCPUs (Intel Xeon).", "optB88-vdW single point on a slab in our DFT code, with a search for lower electronic states, 2 runs (96 to 119 atoms): 58 to 94 s each on 16 vCPUs (AMD EPYC).", "RPBE single point on a slab in our DFT code, with a search for lower electronic states, 2 runs (96 to 119 atoms): 39 to 143 s each on 16 vCPUs (AMD EPYC, Intel Xeon).", "searches for saddles and their ends with a learned potential, and not DFT (119 atoms): 25 s on one shared H100.", "rev-vdW-DF2 force constants of an adsorbate by finite differences in our DFT code, 4 runs (119 atoms): 942 to 3,757 s each on 16 vCPUs (AMD EPYC, Intel Xeon)."]}